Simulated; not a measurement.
{"formula": "ScAg4", "space_group": "I4/m", "property": "plasma frequency and Fermi velocity", "method": {"name": "r²SCAN", "program": "The DFT code and BoltzTraP2 26.3.1", "known_error": "In our tests on 28 metals, its plasma frequencies missed the measured ones by 13% in the median and were mostly too high, most of all in the magnets Fe and FeSn, at 1.7 and 2.6 times the measured."}, "notes": ["BoltzTraP2 interpolated the bands from 352 irreducible k-points. The sums over the Fermi surface are at 300 K, without spin–orbit coupling. The plasma frequency is Drude's, unscreened. All electrons are taken to have one mean free path λ, which isn't calculated. Correlations that make electrons heavier are left out."], "structure": {"cell": {"a": 6.603, "c": 4.071}, "sites": [["Sc", "2a", 0, 0, 0], ["Ag", "8h", 0.1997, 0.4003, 0]], "relaxed_in": "r²SCAN", "starting_structure": "a measured one from the Crystallography Open Database"}, "values": {"plasma_frequency_eV": 4.34, "rms_fermi_velocity_1e5_m_per_s": 5.9, "resistivity_times_mean_free_path_1e-16_ohm_m2": 16.5, "lowest_plasma_frequency_eV": 4.33, "highest_plasma_frequency_eV": 4.36, "resistivity_times_mean_free_path_along_best_axis_1e-16_ohm_m2": 15.7, "resistivity_times_mean_free_path_along_worst_axis_1e-16_ohm_m2": 17.0}, "ground_state": {"method": "r²SCAN", "program": "dft", "energy_above_hull_meV_per_atom": 0, "magnetic_order": "none"}, "notes_on_the_results": {"notes": ["The plasma frequency is 4.33 eV in the ab plane and 4.36 along c, with a root mean square of 4.34.", "The resistivity times λ is 17.0 × 10⁻¹⁶ Ω m² in the ab plane and 15.7 along c, with a harmonic mean of 16.5."]}, "run_times": {"this_property": ["r²SCAN single point with band energies, 3 runs (5 atoms, 500 k-points): from 9 s (bands at 125 k-points) to 14 s (bands at 320 k-points) on 4 vCPUs (AMD EPYC), summing to 37 s.", "BoltzTraP2, band interpolation and Boltzmann transport, 2 runs (5 atoms, 4 bands): 11 s (352 irreducible k-points) and 13 s (125 irreducible k-points) on 4 vCPUs (Intel Xeon).", "Together these used 4.1 vCPU-minutes."]}}